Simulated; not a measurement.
{"formula": "FeCu3", "space_group": "P4/mmm", "property": "plasma frequency and Fermi velocity", "method": {"name": "r²SCAN", "program": "The DFT code and BoltzTraP2 26.3.1", "known_error": "In our tests on 28 metals, its plasma frequencies missed the measured ones by 13% in the median and were mostly too high, most of all in the magnets Fe and FeSn, at 1.7 and 2.6 times the measured."}, "notes": ["BoltzTraP2 interpolated the bands from 570 irreducible k-points. The sums over the Fermi surface are at 300 K, without spin–orbit coupling. The plasma frequency is Drude's, unscreened. All electrons are taken to have one mean free path λ, which isn't calculated. Correlations that make electrons heavier are left out.", "These are the figures of the magnetic order that is given, and can change much with that order.", "The remaining notes are on the crystal's structure and ground state.", "r²SCAN puts the magnetic metals Cr, Fe and Co too low in energy beside many of their compounds, so one that has been made can seem unstable, most of all where that element is among its competing phases.", "r²SCAN can give a metal moments that are too large, or that the real one lacks, and can choose the wrong order."], "caution": "The crystal's structure or ground state is in some doubt; see the notes after the results.", "structure": {"cell": {"a": 2.522, "c": 7.311}, "sites": [["Fe", "1a", 0, 0, 0], ["Cu", "1b", 0, 0, 0.5], ["Cu", "2h", 0.5, 0.5, 0.2542]], "relaxed_in": "r²SCAN", "starting_structure": "a calculated one from the Alexandria database"}, "values": {"plasma_frequency_eV": 5.32, "rms_fermi_velocity_1e5_m_per_s": 5.34, "resistivity_times_mean_free_path_1e-16_ohm_m2": 9.87, "lowest_plasma_frequency_eV": 4.56, "highest_plasma_frequency_eV": 5.66, "resistivity_times_mean_free_path_along_best_axis_1e-16_ohm_m2": 8.48, "resistivity_times_mean_free_path_along_worst_axis_1e-16_ohm_m2": 14.7}, "ground_state": {"method": "r²SCAN", "program": "dft", "energy_above_hull_meV_per_atom": 76, "magnetic_order": "antiferromagnetic", "kind_of_order_is_decided_in_this_method": false}, "notes_on_the_results": {"notes": ["The plasma frequency is 5.66 eV in the ab plane and 4.56 along c, with a root mean square of 5.32. On their own k-mesh, these sums have 0.44 states per eV and atom at the Fermi level.", "The resistivity times λ is 8.48 × 10⁻¹⁶ Ω m² in the ab plane and 14.7 along c, with a harmonic mean of 9.87.", "The remaining notes are on the crystal's structure and ground state.", "The magnetic order is undecided, since the lowest states are too close to rank with confidence."]}, "run_times": {"this_property": ["r²SCAN single point with band energies, 6 runs (8 atoms, 2,166 k-points, spin-polarised): from 22 s (bands at 220 k-points) to 32 s (bands at 285 k-points) on 16 vCPUs (AMD EPYC), summing to 2.7 min.", "BoltzTraP2, band interpolation and Boltzmann transport, 3 runs (8 atoms, 18 bands): from 18 s (100 irreducible k-points) to 21 s (570 irreducible k-points) on 4 vCPUs (AMD EPYC), summing to 58 s.", "Together these used 47 vCPU-minutes."]}}